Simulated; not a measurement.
{"fragment": "RuH(PF3)4", "formula": "RuP4HF12", "face": "RuAl(110)", "about": "Part of a network of reactions for the thermal atomic layer deposition of RuAl on itself. The slab was cut from the crystal at rev-vdW-DF2's lattice (a = 2.993 Å), and is 6.3 Å thick, with its lowest 50% of atoms held and Al and Ru outermost. In rev-vdW-DF2 its surface energy is 42% above that of the lowest face that was tried, (100), at chemical potentials midway between those of the film's equilibria with its two neighbouring solids. In rev-vdW-DF2's tests of this slab with Cl, CO and an adatom, a finer k-mesh than the energies' moved an energy of adsorption by up to 0.007 eV (0.4%), a wider cell (where the site was the same) by 0.01 eV (0.6%), and more held layers by 0.05 eV (2.7%), where the percentages are of those energies' mean size. The clean slab has no moment in rev-vdW-DF2, but r²SCAN+rVV10 has a magnetic state that is 1 meV an atom lower, which isn't used.", "method": "Plane-wave PAW DFT. rev-vdW-DF2 made the structures and vibrations, from starts that learned potentials proposed, and r²SCAN+rVV10, optB88-vdW and RPBE are single points on those structures. optB88-vdW is close kin to rev-vdW-DF2, so their agreement shows little, and RPBE has no dispersion, so it binds large fragments too weakly. A star marks what is adsorbed. Each fragment is alone in its cell on a clean face, where a film that grows is crowded and rough. Energies are electronic, with no zero-point energy unless they say so. The slab is Al56Ru56, with its lowest 56 atoms held, in a cell of 1.77 nm² by 25 Å, with a dipole correction. Its k-mesh is 2×2 shifted for structures and 3×3 shifted for energies, which are extrapolated from a Gaussian smearing of 0.2 eV. Each energy had a search for lower electronic states. rev-vdW-DF2's also tested for a magnet, and the other methods have spin only where it found one. Free molecules and solids were relaxed in rev-vdW-DF2 too, in cells and meshes of their own, and each method has one cutoff for them and the slab. Atoms count as bonded within 1.22 times the sum of their covalent radii plus 0.1 Å, and hollows of different stacking aren't told apart. Wavenumbers are with the slab held still, so by the reduced mass the stretch of a bond to one of its atoms is too low, by up to about half where that atom is much the lighter.", "search": "The learned potential PET-MAD relaxed 112 starts, which were made by docking it at random sites. It then tried 96 changes to the lowest. Another learned potential relaxed 144 more starts. DFT relaxed 1 of the proposed structures.", "known_errors": ["Against 9 binding energies of H, O and small molecules on Ru, Rh and Ir, derived from measurements, the mean absolute error was 0.33 eV (29% of the mean size) in rev-vdW-DF2, 0.49 (43%) in r²SCAN+rVV10, 0.33 (29%) in optB88-vdW and 0.29 (25%) in RPBE. In rev-vdW-DF2, all of them were too strong. RPBE's error is mostly that of NH₃ and two alkanes, which it binds too weakly or not at all. In rev-vdW-DF2, 7 differences between them of over 0.2 eV (0.61 on average) were 25% off, and 100% had the right sign. So rev-vdW-DF2 missed our pass mark (0.2 eV and 25%, with differences under 50% off and 85% right in sign). Trends between faces are barely tested. No measured case had a halogen, a precursor or a large ligand, or was on Mo or a compound.", "In all 26 whole reactions that were checked against tabulated enthalpies (of metal halides, carbonyls and RuO₄), all four methods put the way from the gaseous precursor to the film too far uphill, by a mean 1.6 to 1.9 eV a molecule (47% to 57% of the mean size). Their spread doesn't show this error, and how it's shared among the steps is unknown.", "A random 75 early fragments were searched again, about three times as hard and from another seed. In rev-vdW-DF2 that found a state over 0.1 eV lower (3% of a mean formation energy) in 6 of them, by at most 0.8 eV. The larger ones among them had had about 50 to 65 starts on PET-MAD, where later ones have 112."], "first_starts_that_became_something_else_on_PET-MAD": {"RuH(PF2)2(PF3)2* + 2 F*": 14, "Ru(PF3)3* + PF3* + H*": 9, "RuH(PF2)3(PF3)* + 3 F*": 8, "RuH(PF2)(PF3)2* + PF3* + F*": 6, "others": 62}, "formation_energy_eV": {"reaction": "Ru(solid) + 12 HF(g) + 4 PH3(g) → RuH(PF3)4* + 11.5 H2(g)", "rev-vdW-DF2": -10.32, "r²SCAN+rVV10": -12.01, "optB88-vdW": -10.87, "RPBE": -6.07, "range": "5.94 eV, 61% of their mean size (1.69 eV without RPBE)", "signs": "agree"}, "in_rev-vdW-DF2": {"bonded": "Ru to 1 Al and 2 Ru; F to 1 Ru (×2); P to 1 Ru (×2); H to 1 Al and 2 Ru", "bonds_to_the_slab_Å": {"Ru1–Ru(s)": [2.79, 2.79], "Ru1–Al(s)": [2.79], "F6–Ru(s)": [2.21], "P7–Ru(s)": [2.29], "P11–Ru(s)": [2.29], "F13–Ru(s)": [2.21], "H18–Ru(s)": [1.86, 1.86], "H18–Al(s)": [1.94]}, "own_bonds_Å": {"Ru1–P3": 2.21, "F2–P3": 1.57, "P3–F4": 1.57, "P3–F5": 1.57, "Ru1–P7": 2.48, "F6–P7": 1.78, "P7–F8": 1.6, "P7–F9": 1.61, "Ru1–P11": 2.48, "F10–P11": 1.61, "P11–F12": 1.6, "P11–F13": 1.78, "Ru1–P15": 2.15, "F14–P15": 1.6, "P15–F16": 1.6, "P15–F17": 1.58, "Ru1–H18": 1.98}, "bader_charge_e": -1.29, "bader_charges_e": {"Ru1": -0.11, "F2": -0.78, "P3": 2.45, "F4": -0.78, "F5": -0.78, "F6": -0.75, "P7": 1.95, "F8": -0.8, "F9": -0.8, "F10": -0.8, "P11": 1.95, "F12": -0.8, "F13": -0.75, "F14": -0.81, "P15": 2.32, "F16": -0.81, "F17": -0.78}, "work_function_eV": {"clean": 4.91, "with_it": 5.43}, "d_band_centre_of_the_bonded_atoms_when_clean_eV": -0.83, "largest_move_of_a_slab_atom_Å": 0.31, "wavenumbers_cm-1": "29 37 55 63 64 77 84 85 91 94 96 105 127 156 158 188 188 194 196 197 205 209 220 242 243 284 315 326 329 354 356 370 374 377 381 388 401 491 501 501 511 725 735 745 746 769 773 809 849 849 868 874 990 1061", "structure_Å": "Ru1 0.00 0.00 2.43; F2 0.85 0.84 5.50; P3 -0.36 0.52 4.55; F4 -1.25 1.78 4.85; F5 -1.08 -0.51 5.50; F6 2.88 3.11 2.16; P7 1.67 1.83 2.38; F8 1.02 2.81 3.48; F9 2.82 1.10 3.22; F10 -1.98 -2.29 3.23; P11 -2.28 -0.95 2.38; F12 -2.99 -0.02 3.48; F13 -3.90 -1.66 2.16; F14 2.72 -1.79 2.70; P15 1.18 -1.67 3.11; F16 0.77 -3.16 2.70; F17 1.39 -1.97 4.64; H18 -0.81 1.15 1.04; Al(s) 0.77 -1.09 -0.03; Ru(s) 0.83 1.56 0.27; Ru(s) -1.75 -0.26 0.27; Ru(s) 3.20 3.25 -0.02; Ru(s) -4.13 -1.94 -0.02; Al(s) -1.74 2.46 -0.06"}, "run_times": ["a search for a fragment's poses with the learned potential PET-MAD (130 atoms): 2,125 s on 16 vCPUs (Intel Xeon).", "relaxations with a learned potential, and not DFT (130 atoms): 47 s on one shared H100.", "rev-vdW-DF2 relaxation of a slab, 2 runs (112 to 130 atoms): 59 to 311 s each on 16 vCPUs (AMD EPYC, Intel Xeon).", "rev-vdW-DF2 single point on a slab, with a search for lower electronic states, 3 runs (112 to 130 atoms): 43 to 1,091 s each on 16 vCPUs (AMD EPYC, Intel Xeon).", "r²SCAN+rVV10 single point on a slab, with a search for lower electronic states, 2 runs (112 to 130 atoms): 177 to 722 s each on 16 vCPUs (AMD EPYC, Intel Xeon).", "optB88-vdW single point on a slab, with a search for lower electronic states, 2 runs (112 to 130 atoms): 106 to 302 s each on 16 vCPUs (AMD EPYC, Intel Xeon).", "RPBE single point on a slab, with a search for lower electronic states, 2 runs (112 to 130 atoms): 69 to 91 s each on 16 vCPUs (AMD EPYC, Intel Xeon).", "rev-vdW-DF2 force constants of an adsorbate by finite differences in the DFT code, 3 runs (130 atoms): 670 to 3,123 s each on 16 vCPUs (AMD EPYC, Intel Xeon)."]}